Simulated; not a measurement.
{"formula": "Pb2V2O5(SeO3)2", "space_group": "P-1", "property": "relaxed structure and ground state", "method": {"name": "r²SCAN0", "program": "dft", "in_general": "The crystal is relaxed with density functional theory in a plane-wave PAW code, using r²SCAN0, a hybrid of r²SCAN with a quarter of exact exchange, with spin. DFT starts from a learned potential's guess (PET-MAD or PET-OMat) where that lies near the starting structure, and from the starting structure too where the guess goes far. A few collinear magnetic orders are tried wherever a moment survives, and the relaxation keeps the starting symmetry unless such an order lowers it. All this is at 0 K, for perfectly ordered crystals, without zero-point energy, spin–orbit coupling, a Hubbard U or long-range dispersion forces. Here r²SCAN relaxes each crystal first and searches its magnetic orders. r²SCAN0 then relaxes it again on a coarser k-mesh, and its energy is corrected to the usual mesh by the change that r²SCAN shows between the two. In HSE06, where we tested it, that leaves an error of about 2 meV per atom in an insulator, and up to 20 in a metal. Where both functionals give a crystal no moments and a gap of over 0.15 eV, and r²SCAN shows that the coarser mesh displaces its structure, that is corrected in the same way.", "caveats": ["Here k is in the reciprocal axes of the conventional cell. r²SCAN0 is meant for wide gaps. In our tests, those that it put under 5 eV were 0.8 eV too wide on average.", "Spin–orbit coupling, which is left out, may narrow this gap. In our tests on 186 insulators with lead, pooled over methods from PBE and r²SCAN to hybrids and G₀W₀, it took 0.3 eV off the gap in the median, and up to 1.4."]}, "structure": {"cell": {"a": 6.849, "b": 7.161, "c": 9.829, "alpha": 96.76, "beta": 93.74, "gamma": 95.88}, "sites": [["Pb", "2i", 0.1325, 0.4477, 0.2481], ["Pb", "2i", 0.1765, 0.1435, 0.8885], ["V", "2i", 0.3326, 0.9415, 0.2478], ["V", "2i", 0.3418, 0.8384, 0.5503], ["Se", "2i", 0.3349, 0.6608, 0.9538], ["Se", "2i", 0.3408, 0.4031, 0.5989], ["O", "2i", 0.1207, 0.7463, 0.9236], ["O", "2i", 0.124, 0.7356, 0.5314], ["O", "2i", 0.1365, 0.7807, 0.2261], ["O", "2i", 0.2321, 0.3909, 0.7441], ["O", "2i", 0.2575, 0.1163, 0.1775], ["O", "2i", 0.2664, 0.4708, 0.0353], ["O", "2i", 0.3343, 0.0208, 0.4324], ["O", "2i", 0.368, 0.9739, 0.7065], ["O", "2i", 0.4495, 0.6996, 0.373], ["O", "2i", 0.4498, 0.8163, 0.0903], ["O", "2i", 0.4577, 0.6292, 0.6261]], "relaxed_in": "r²SCAN0", "starting_structure": "a measured one from the Crystallography Open Database", "before_relaxation": {"space_group": "P-1", "cell": {"a": 6.832, "b": 7.181, "c": 9.857, "alpha": 96.03, "beta": 93.66, "gamma": 95.45}, "sites": [["Pb", "2i", 0.1366, 0.4492, 0.2531], ["Pb", "2i", 0.1778, 0.1435, 0.8967], ["V", "2i", 0.3343, 0.9421, 0.2479], ["V", "2i", 0.3427, 0.8411, 0.5517], ["Se", "2i", 0.3335, 0.6621, 0.953], ["Se", "2i", 0.3416, 0.403, 0.6021], ["O", "2i", 0.1173, 0.7511, 0.9223], ["O", "2i", 0.1202, 0.7345, 0.5298], ["O", "2i", 0.1332, 0.785, 0.2276], ["O", "2i", 0.2287, 0.3922, 0.7468], ["O", "2i", 0.2608, 0.1207, 0.175], ["O", "2i", 0.2685, 0.4733, 0.0389], ["O", "2i", 0.3345, 0.0283, 0.4327], ["O", "2i", 0.3615, 0.972, 0.7088], ["O", "2i", 0.4472, 0.7025, 0.3676], ["O", "2i", 0.451, 0.8193, 0.0872], ["O", "2i", 0.4632, 0.6279, 0.6275]]}}, "values": {"volume_Å3_per_atom": 13.96, "density_g_per_cm3": 5.95, "band_gap_eV": 4.72, "least_direct_gap_eV": 4.75, "magnetic_order": "none"}, "measured": ["Measured at an unlisted temperature: a = 6.832 Å, b = 7.181 Å, c = 9.857 Å, α = 96.03°, β = 93.66° and γ = 95.45° (Li et al., Inorganic Chemistry, 2010; COD 4315913). The relaxed volume is 0.6% smaller. In the measured cell, the relaxed fractional coordinates put every atom within 0.09 Å of its measured place."], "notes_on_the_results": {"notes": ["Relaxed Pb₂V₂O₅(SeO₃)₂: space group P-1, 34 atoms in the primitive cell, 13.96 Å³ per atom, 5.95 g/cm³", "Neighbours: Pb1 has 6 O at 2.35 to 2.86 Å [2 more O at 3.12 to 3.19 Å]. Pb2 has 8 O at 2.41 to 2.94 Å [1 more O at 3.32 Å]. V1 has 6 O (5 at 1.61 to 2.08 and 1 at 2.41 Å) [VO₆ octahedron, uneven bonds, angles 71 to 103°]. V2 has 6 O at 1.58 to 2.33 Å [VO₆ octahedron, uneven bonds, angles 76 to 107°]. Se1 and Se2 have 3 O at 1.66 to 1.73 Å [SeO₃ trigonal pyramid]. O1 has 1 Se at 1.67 Å and 3 Pb (1 at 2.52, 1 at 2.90 and 1 at 2.94 Å). O2 has 1 V at 1.58 Å. O3 has 1 V at 1.66 Å and 2 Pb at 2.42 and 2.50 Å. O4 has 1 Se at 1.66 Å and 2 Pb at 2.41 and 2.86 Å. O5 has 1 V at 1.61 Å and 2 Pb at 2.64 and 2.89 Å. O6 has 1 Se at 1.70 Å and 2 Pb at 2.35 and 2.60 Å. O7 has 3 V (1 at 1.84, 1 at 1.85 and 1 at 2.33 Å, the nearest two 117° apart). O8 has 2 V at 1.71 and 2.08 Å (107° apart) and 1 Pb at 2.55 Å. O9 has 1 Se at 1.70 Å, 2 V at 2.12 and 2.41 Å and 1 Pb at 2.79 Å. O10 has 1 Se at 1.73 Å, 1 V at 1.96 Å (Se–O–V 129°) and 1 Pb at 2.54 Å. O11 has 1 Se at 1.71 Å and 1 V at 1.96 Å (Se–O–V 121°). The shortest V–V distance is 3.06 Å, Pb–V 3.62 Å and Pb–Pb 3.95 Å.", "Formation energy: −1.674 eV per atom, from fcc Pb (space group Fm-3m), bcc V (space group Im-3m), trigonal Se (space group P3_121) and O₂ molecules.", "Magnetism: no moments.", "r²SCAN had relaxed the crystal to 14.12 Å³ per atom.", "Band gap (r²SCAN0): 4.72 eV, indirect, from a point near k = (0.4, 0.13, −0.46) to a point near k = (−0.44, 0.38, 0.35). At their nearest, the two edges' k-points lie 0.28 Å⁻¹ apart. The least direct gap is 4.75 eV, at a point near k = (0.43, 0.33, −0.58). Spin–orbit coupling, which is left out, may narrow this gap. In our tests on 186 insulators with lead, pooled over methods from PBE and r²SCAN to hybrids and G₀W₀, it took 0.3 eV off the gap in the median, and up to 1.4. On this structure r²SCAN's gap is 2.76 eV, and its least direct gap is 2.80 eV. Here k is in the reciprocal axes of the conventional cell. r²SCAN0 is meant for wide gaps. In our tests, those that it put under 5 eV were 0.8 eV too wide on average."]}, "run_times": {"this_calculation": ["The learned potential PET-OMat, first guess at the structure, which DFT may not use (34 atoms): 12 s on 4 vCPUs (AMD EPYC).", "r²SCAN single point, 3 runs (34 atoms): from 21 s (24 k-points, spin-polarised) to 67 s (96 k-points) on 16 vCPUs, summing to 2.3 min.", "r²SCAN single point (34 atoms, 12 k-points): 13 s on 4 vCPUs (AMD EPYC).", "r²SCAN relaxation (34 atoms, 24 k-points, 9 steps): 19 s on 16 vCPUs (AMD EPYC).", "r²SCAN0 relaxation (34 atoms, 12 k-points, 8 steps): 1.9 min on 16 vCPUs (AMD EPYC).", "r²SCAN single point with band energies, 3 runs (34 atoms, 24 k-points): from 12 s (bands at 31 k-points) to 41 s (bands at 92 k-points) on 16 vCPUs (AMD EPYC), summing to 65 s.", "r²SCAN0 single point with band energies (34 atoms, 24 k-points, bands at 3 k-points): 75 s on 32 vCPUs (Intel Xeon).", "Together these used 2.2 vCPU-hours."]}}